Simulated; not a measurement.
{"formula": "Cs2TaSI5", "space_group": "I4mm", "property": "spin–orbit splittings at the band edges", "method": {"name": "r²SCAN with spin–orbit coupling", "program": "dft", "known_error": "In our tests on 11 semiconductors with no atom heavier than tellurium, r²SCAN's split-off energies were typically 5% under the measured ones (in Carrier and Wei, arXiv:cond-mat/0403409), while its gaps are usually too narrow, and its spin splittings have had only one test against measurement (Sakano et al., arXiv:1205.3005)."}, "notes": ["The bands, and so the gap, were made self-consistent with spin–orbit coupling, with no atom moved.", "Coordinates of k are in the reciprocal axes of the conventional cell.", "The remaining notes are on the crystal's structure and ground state.", "With spin–orbit coupling a gap in r²SCAN+rVV10 is usually too narrow, so it needn't be nearer the real one than the gap without."], "caution": "The crystal's structure or ground state is in some doubt; see the notes after the results.", "values": {"r²SCAN_gap_without_the_coupling_eV": 1.11, "r²SCAN_gap_with_the_coupling_eV": 0.91, "valence_top_at": "Γ", "conduction_bottom_at": "zone-boundary point k = (0, 0, 1)", "valence_spin_splitting_meV": 0, "valence_spin_splitting_coefficient_α_eV_Å": "under 0.05", "conduction_spin_splitting_meV": 0, "conduction_spin_splitting_coefficient_α_eV_Å": 0.06}, "structure": {"cell": {"a": 7.964, "c": 11.463}, "sites": [["Cs", "4b", 0, 0.5, 0], ["Ta", "2a", 0, 0, 0.221], ["S", "2a", 0, 0, 0.0305], ["I", "2a", 0, 0, 0.4863], ["I", "8c", 0.2464, 0.2464, 0.2494]], "relaxed_in": "r²SCAN+rVV10", "starting_structure": "a guess, made by putting other elements into another crystal's structure, and relaxing or resizing it with learned potentials"}, "ground_state": {"method": "r²SCAN+rVV10", "program": "dft", "energy_above_hull_meV_per_atom": 0, "magnetic_order": "none"}, "notes_on_the_results": {"notes": ["Without the coupling, neither edge is a threefold level that lies clear of the other bands, so no split-off energy is given.", "Spins at the valence edge: the band's two branches lie within 1 meV of each other. Near Γ they have no splitting that is linear in k, or one with a coefficient under 0.05 eV Å. The fit gives about 0.020, which is too small to be resolved here.", "Spins at the conduction edge: the band's two branches lie within 1 meV of each other. Near the zone-boundary point k = (0, 0, 1) they part by 2αk, with a linear coefficient α of 0.06 eV Å across [0 0 1] and next to nothing along it. The spins circle round the point at right angles to k, in Rashba's pattern. Their component along any one axis makes up at most 50% of their squared length, with each direction of k weighted by its splitting squared. Rashba's pattern makes up 100% of the spins' squared length, with the same weights.", "The remaining notes are on the crystal's structure and ground state.", "At its size, the gap in r²SCAN+rVV10 is typically 20 to 40% too narrow, by our tests, and can be under half the real one."]}, "run_times": {"this_property": ["r²SCAN single point, 2 runs (9 atoms): 9 s (3×3×3 k-mesh) and 19 s (5×5×5 k-mesh) on 4 vCPUs (Intel Xeon).", "r²SCAN single point with band energies, 2 runs (9 atoms, 3×3×3 k-mesh): 15 s (bands at 11 k-points) and 21 s (bands at 30 k-points) on 4 vCPUs (Intel Xeon).", "r²SCAN+SOC single point with band energies (9 atoms, 3×3×3 k-mesh, with a search for the band edges over many further k-points): 28 s on 16 vCPUs (Intel Xeon).", "Together these used 12 vCPU-minutes."]}}